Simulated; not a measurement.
{"formula": "Tl2VI4Br2", "space_group": "C2/m", "property": "relaxed structure and formation energy", "method": {"name": "r²SCAN+U+rVV10 (U = 1 eV on V)", "program": "our DFT code", "known_error": "On oxides and halides with a U in our tests, it missed measured formation enthalpies by 0.03 eV per atom and volumes by 2% on average. Its competing phases and elements may have used any of our builds. Put on one zero, their energies agreed within 0.13 meV per atom in nine of ten, but about one magnetic run in fifty ended in another state."}, "notes": ["A learned potential took the relaxation's first steps, and DFT finished it. No distortion of lower symmetry was looked for, except any that an order of spins or orbitals brings, so the crystal may be unstable against one.", "The values with spin–orbit coupling rest on a further run, with no atom moved and the spins started along c. All the others leave it out. In our tests on six compounds, our DFT code and VASP differed by 0.01 eV per atom on average in the coupling's effect on the formation energy.", "The hull is built from a list of measured and predicted phases of these elements, in the same method. Most of those were relaxed by a learned potential and then loosely by DFT, which in a few left the potential's cell as it was.", "The energies of the metals with a U, and of O₂, F₂ and Cl₂, each have a shift that is fitted to measured formation enthalpies.", "Our list of phases has no other structure of this formula, so none was compared.", "In our tests on five chlorides and bromides, the gap in r²SCAN with a U was up to 1.5 eV too narrow.", "With spin–orbit coupling a gap in r²SCAN+U+rVV10 is usually too narrow, so it needn't be nearer the real one than the gap without.", "r²SCAN+U+rVV10 can choose the wrong magnetic order, or give one to a crystal that really has none."], "caution": "Some of these results are doubtful; see the notes after them.", "values": {"formation_energy_eV_per_atom": -0.637, "energy_above_hull_meV_per_atom": 98, "band_gap_eV": 0.4, "gap_is_direct": false, "least_direct_gap_eV": 0.49, "density_g_per_cm3": 6.15, "volume_Å3_per_atom": 33.79, "magnetic_order": "ferromagnetic", "kind_of_order_is_decided_in_this_method": false, "net_moment_μB_per_formula_unit": 1.0, "formation_energy_with_spin_orbit_eV_per_atom": -0.594, "band_gap_with_spin_orbit_eV": 0.27, "dimensions_of_bonding": 3, "is_polar": false, "nearest_neighbours_Å": {"V–Br": 2.38, "V–I": 2.77, "Tl–I": 3.47}, "neighbours": {"Tl": "8 I at 3.47 to 3.99 Å [distorted TlI₈ cube]", "V": "2 Br at 2.38 Å (180° apart) and 4 I at 2.77 Å [VBr₂I₄ octahedron]", "I": "1 V at 2.77 Å and 4 Tl at 3.47 to 3.99 Å", "Br": "1 V at 2.38 Å"}, "shortest_distances_of_other_pairs_Å": {"Tl–Br": 3.79}, "lowest_mixture_of_other_formulas": [{"formula": "TlI3", "space_group": "Pnma", "share_of_atoms": 0.444, "formation_energy_eV_per_atom": -0.383, "structure_is_from": "the Materials Project"}, {"formula": "VBr2", "space_group": "P-3m1", "share_of_atoms": 0.333, "formation_energy_eV_per_atom": -1.209, "structure_is_from": "the Materials Project"}, {"formula": "TlI", "space_group": "Cmcm", "share_of_atoms": 0.222, "formation_energy_eV_per_atom": -0.724, "structure_is_from": "the Materials Project"}], "energy_above_that_mixture_meV_per_atom": 98}, "structure": {"cell": {"a": 12.334, "b": 7.919, "c": 6.246, "beta": 94.46}, "sites": [["Tl", "4i", 0.3538, 0, 0.754], ["V", "2a", 0, 0, 0], ["I", "8j", 0.1081, 0.2501, 0.7899], ["Br", "4i", 0.1408, 0, 0.2835]], "relaxed_in": "r²SCAN+U+rVV10 (U = 1 eV on V)", "before_relaxation": {"source": "a calculated one from the Alexandria database", "space_group": "C2/m", "cell": {"a": 12.638, "b": 8.076, "c": 6.669, "beta": 97.48}, "sites": [["Tl", "4i", 0.3405, 0, 0.7911], ["V", "2a", 0, 0, 0], ["I", "8j", 0.0997, 0.2434, 0.7985], ["Br", "4i", 0.1467, 0, 0.2711]]}}, "notes_on_the_results": {"notes": ["Through its 8 I, Tl shares faces with 2 Tl, edges with 6 Tl and 3 V, and corners with 4 Tl and 2 V. Through its 4 I and 2 Br, V shares edges with 6 Tl, and corners with 4 Tl.", "The crystal's strongest bonds, judged by their lengths, formed layers before its relaxation, and now form a three-dimensional network. A bond that joins them, Tl–I, has shortened from 4.59 to 3.99 Å.", "The formation energy is relative to hcp Tl, V's fitted energy, solid I₂ and solid Br₂.", "The magnetic order is undecided, since the lowest states are too close to rank with confidence.", "Occupations of the d shells' natural orbitals, out of 1 for each spin, with U = 1 eV on V: V, majority 0.99, 0.48, 0.40, 0.34, 0.29 and minority 0.35, 0.33, 0.15, 0.14, 0.07.", "The electrons with a U may settle in several states, and this is the lowest that a search found in this cell.", "The band gap is indirect, from a point near k = (0.29, 0, 0.29) to Γ. Both edges of the gap belong to the majority spin. The least direct gap within one spin lies at a point near k = (0.06, 0, 0.36). Here k is in the reciprocal axes of the conventional cell.", "Spin–orbit coupling changes the gap by at most a third, and on average narrows the direct gaps by under a third of the least one, so the bands are taken not to be inverted by it."]}, "run_times": {"relaxation_and_ground_state": ["The learned potential PET-OMat, first guess at the structure, which DFT may not use (9 atoms): 13 s on 4 vCPUs (AMD EPYC).", "Our DFT code, r²SCAN+U+rVV10 single point, 10 runs (9 atoms): from 16 s (24 k-points, spin-polarised, light settings) to 35 s (30 k-points, spin-polarised) on 4 vCPUs (Intel Xeon), summing to 3.9 min.", "Our DFT code, r²SCAN+U+rVV10 single point, 15 runs (spin-polarised): from 11 s (9 atoms, 72 k-points, light settings) to 38 s (36 atoms, 20 k-points, light settings) on 16 vCPUs (Intel Xeon), summing to 4.6 min.", "Our DFT code, r²SCAN+U+rVV10 search for the lowest filling of the orbitals, 2 runs (9 atoms, 9 k-points, spin-polarised, light settings): 35 s to 2.3 min each on 4 vCPUs (Intel Xeon).", "Our DFT code, r²SCAN+U+rVV10 relaxation, 5 runs (spin-polarised): from 18 s (9 atoms, 126 k-points, 2 steps) to 54 s (18 atoms, 96 k-points, 2 steps) on 16 vCPUs (Intel Xeon), summing to 2.8 min.", "Our DFT code, r²SCAN+U+rVV10 single point with band energies, 4 runs (9 atoms, spin-polarised): from 12 s (48 k-points, bands at 15 k-points) to 41 s (192 k-points, bands at 135 k-points) on 16 vCPUs (Intel Xeon), summing to 1.9 min.", "Our DFT code, r²SCAN+U+rVV10+SOC single point with band energies, 2 runs (9 atoms, 48 k-points): 31 s (bands at 15 k-points) and 37 s (with a search for the band edges over many further k-points) on 16 vCPUs (Intel Xeon).", "Together these used 3.2 vCPU-hours."]}}